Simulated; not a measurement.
{"formula": "BaPt2Ga2", "space_group": "P2_1/c", "property": "vacancy", "of": {"defect": "Ba vacancy", "charge": 0}, "method": {"name": "r²SCAN supercell, relaxed in a fixed cell", "program": "dft", "known_error": "In 25 pure metals the vacancy's energy was 0.3 eV from the measured one on average and up to 1.1 eV off; no alloy or metallic compound was checked, and of magnetic compounds only two oxides, whose O vacancies were 0.3 and 0.9 eV too high."}, "notes": ["It is in a supercell of 60 atoms that repeats every 10.5 Å.", "In the compound the chemical potential of Ba is at most its element's, and wherever it is lower, the vacancy costs less by as much.", "The values leave out spin–orbit coupling."], "caution": "The crystal's structure or ground state is in some doubt; see the notes after the results.", "values": {"formation_energy_with_its_atom_put_in_its_element_eV": 3.4, "the_same_with_no_atom_moved_eV": 3.62, "element_as": "bcc Ba (space group Im-3m)", "change_of_net_moment_muB": 0.0}, "structure": {"cell": {"a": 8.483, "b": 6.612, "c": 8.208, "beta": 95.76}, "sites": [["Ba", "4e", 0.2333, 0.1097, 0.0007], ["Pt", "4e", 0.145, 0.6711, 0.1747], ["Pt", "4e", 0.3727, 0.5981, 0.8936], ["Ga", "4e", 0.074, 0.5755, 0.8741], ["Ga", "4e", 0.4414, 0.6536, 0.1914]], "relaxed_in": "r²SCAN", "starting_structure": "a calculated one from the Materials Project"}, "ground_state": {"method": "r²SCAN", "program": "dft", "energy_above_hull_meV_per_atom": 0, "magnetic_order": "none"}, "notes_on_the_results": {"notes": ["Relaxing moves the nearest atoms: 7 Pt by 0.03 Å outwards on average; 9 Ga by between 0.16 Å inwards and 0.06 Å outwards.", "A learned potential (PET-OMat) gave DFT its first guess, and found no other low minimum by pushing the atoms around this vacancy.", "The remaining notes are on the crystal's structure and ground state.", "Learned potentials relaxed some other structures of this formula and put them higher, and DFT didn't calculate them, so one may still be lower."]}, "run_times": {"this_property": ["The learned potential PET-OMat, relaxations of a supercell with a vacancy (59 atoms, 1 defect position): 25 s on 16 vCPUs (Intel Xeon).", "r²SCAN relaxation in a fixed cell, 2 runs (12 k-points, 5 steps): 69 s (60 atoms) and 73 s (59 atoms) on 16 vCPUs (AMD EPYC).", "r²SCAN single point, 5 runs: from 39 s (59 atoms, 12 k-points) to 5.6 min (59 atoms, 120 k-points) on 16 vCPUs (AMD EPYC), summing to 10 min.", "r²SCAN single point (20 atoms, 36 k-points): 52 s on 4 vCPUs (AMD EPYC).", "Together these used 3.6 vCPU-hours.", "Its runs, timed or not, include those on the perfect crystal, but not any shared ones behind its element's energy."]}}